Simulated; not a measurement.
{"formula": "MnRhAu2", "space_group": "P4/mmm", "property": "magnetic ground state among collinear orders", "method": {"name": "r²SCAN", "program": "dft", "known_error": "On metals of V to Ni other than oxides and halides in our tests, it told rightly whether a magnet has a net moment or is an antiferromagnet in 82 of 96, made strong magnets' net moments 14% too large on average, and gave moments to 13 of 22 that have no magnetic order. Its competing phases and elements may have used any of our builds. Put on one zero, their energies agreed within 0.13 meV per atom in nine of ten, but about one magnetic run in fifty ended in another state."}, "notes": ["The moments are spins alone, and a site's is that within a sphere whose radius is about 0.4 of its atom's shortest bond.", "The values with spin–orbit coupling rest on a further run, with no atom moved and the spins started along c. All the others leave it out.", "Plain r²SCAN's moments in the antiferromagnetic metals that we tested were about right where the measured ones are large, but 1 to 2 μB too high where those are about 2 μB or less. Plain r²SCAN also gives moments, small or large, to many metals that have no magnetic order."], "caution": "Some of these results are doubtful; see the notes after them.", "values": {"magnetic_order": "antiferromagnetic", "kind_of_order_is_decided_in_this_method": true, "net_moment_μB_per_formula_unit": 0.0, "site_moments_μB": {"Mn": [4.25, -4.25], "Rh": [0.18, -0.18]}, "with_spin_orbit": {"sizes_of_spin_moments_μB": {"Mn": 4.24, "Rh": 0.21}}, "without_it_on_the_same_k_points": {"sizes_of_spin_moments_μB": {"Mn": 4.25, "Rh": 0.22}}, "list_of_orders": [{"order": "the ground state's order (spins opposed in none of the Mn–Mn pairs at 3.96 Å and all at 4.03 Å)", "energy_meV_per_magnetic_atom": -51}, {"order": "spins opposed in all of the Mn–Mn pairs at 3.96 Å and none at 4.03 Å", "energy_meV_per_magnetic_atom": -27}, {"order": "parallel spins", "energy_meV_per_magnetic_atom": 0}, {"order": "spins opposed in half of the Mn–Mn pairs at 3.96 Å and all at 4.03 Å", "energy_meV_per_magnetic_atom": 23}]}, "structure": {"cell": {"a": 3.961, "c": 4.024}, "sites": [["Mn", "1a", 0, 0, 0], ["Rh", "1c", 0.5, 0.5, 0], ["Au", "2e", 0, 0.5, 0.5]], "relaxed_in": "r²SCAN", "starting_structure": "a calculated one from the Alexandria database"}, "ground_state": {"method": "r²SCAN", "program": "dft", "energy_above_hull_meV_per_atom": 13}, "notes_on_the_results": {"notes": ["By their coarse meshes of k-points, the list's energies can be several meV off.", "Spins are parallel out to 3.96 Å, and opposed in all of the Mn–Mn pairs at 4.02 Å and in none at 5.60 Å. The spins form alternating (001) layers, 4.0 Å apart.", "This is the lowest state found from seven collinear starts. The list's distances and energies, per Mn, are from rougher runs with fewer k-points, on the structure relaxed from parallel spins. With the two compared states relaxed and with the full k-points, this state lies 45 meV per Mn below parallel spins. The list leaves out further states, from +36 up."]}}